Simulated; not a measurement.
{"formula": "La3CuSnS7", "space_group": "P6_3", "property": "refractive index and optical absorption", "method": {"name": "r²SCAN by independent particles, moved to HSE06's gap, without excitons, local fields, phonons or spin–orbit coupling", "program": "dft", "known_error": "In our tests on 54 crystals with direct gaps over 1.2 eV, it missed the refractive index measured below the gap by 3% on average, while Abbe numbers were about a quarter too high, and absorption near the edge was often only half the measured."}, "notes": ["r²SCAN misplaces the f levels of La, so the transitions from or to them are unreliable.", "The onsets share the error of HSE06's gap. In our tests on 80 compounds of Cu or Ag, HSE06 missed the measured gap by 0.35 eV on average, and was usually too narrow.", "Coordinates of k are in the reciprocal axes of the conventional cell.", "The remaining notes are on the crystal's structure and ground state.", "r²SCAN puts Cu's and Ag's filled d levels too high, so such a compound's gap is typically 0.6 to 1.1 eV too narrow, and can close."], "structure": {"cell": {"a": 10.334, "c": 6.137}, "sites": [["La", "6c", 0.1352, 0.3569, 0], ["Cu", "2a", 0, 0, 0.0492], ["Sn", "2b", "1/3", "2/3", 0.4246], ["S", "2b", "1/3", "2/3", 0.8091], ["S", "6c", 0.0917, 0.5743, 0.2602], ["S", "6c", 0.0962, 0.2489, 0.5345]], "relaxed_in": "r²SCAN", "starting_structure": "a calculated one from the Materials Project"}, "values": {"refractive_index_at_long_wavelengths": 2.53, "electronic_permittivity": 6.42, "refractive_index_at_589_nm": 2.69, "refractive_index_at_589_nm_by_polarisation": {"across c": 2.72, "along c": 2.63}, "birefringence_at_long_wavelengths": 0.072, "birefringence_at_589_nm": 0.09, "abbe_number": 12, "onset_of_direct_absorption_at_1_per_μm_eV": 3.11, "onset_above_band_gap_eV": 0.23, "onset_of_direct_absorption_at_10_per_μm_eV": 3.39, "direct_absorption_at_589_nm_per_μm": 0, "efficiency_of_an_ideal_solar_cell_0.5_μm_thick_by_direct_absorption_percent": 3.4}, "ground_state": {"method": "r²SCAN", "program": "dft", "energy_above_hull_meV_per_atom": 0, "magnetic_order": "none"}, "notes_on_the_results": {"notes": ["Every transition is moved up by 0.78 eV, which makes the least direct gap 2.90 eV, as in HSE06. The band gap in HSE06 is 2.87 eV, and without phonons nothing is absorbed between the two.", "The transition across r²SCAN's least direct gap, at a point near k = (0, 0, 0.33), is forbidden or nearly so: its Kane energy 2|p|²/m is under 0.01 eV. The first transition at that point whose mean Kane energy is 1 eV or more lies 1.15 eV higher.", "Some polarisation reaches 1 per μm at 3.08 eV, and at 3.19 eV all of them do, a spread of 0.11 eV. By axis, it is first reached at 3.08 eV across c and 3.19 eV along c.", "Up to 10 eV, the mean ε₂, smoothed, has peaks of 7.9 at 4.2 eV and 9.6 at 6.8 eV.", "Sunlight (AM1.5G) offers 2.6 mA/cm² above the band gap of 2.87 eV, of which a film 500 nm thick on a mirror, with no reflection at its front, absorbs 1.5. With only the radiative loss of a perfect absorber with that gap, a film's efficiency would be 3.4%."]}, "run_times": {"this_property": ["HSE06 single point with band energies (24 atoms, 36 k-points, bands at 3 k-points): 51 s on 32 vCPUs (AMD EPYC).", "r²SCAN single point with independent-particle optics, 2 runs (24 atoms, 45 k-points): 79 s (1 k-point for the optics, 113 empty bands) and 23 min (177 empty bands) on 4 vCPUs (AMD EPYC).", "Together these used 2.1 vCPU-hours."]}}